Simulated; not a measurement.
{"formula": "Pd2AuAs", "space_group": "Cmcm", "property": "plasma frequency and Fermi velocity", "method": {"name": "r²SCAN", "program": "The DFT code and BoltzTraP2 26.3.1", "known_error": "In our tests on 28 metals, its plasma frequencies missed the measured ones by 13% in the median and were mostly too high, most of all in the magnets Fe and FeSn, at 1.7 and 2.6 times the measured."}, "notes": ["BoltzTraP2 interpolated the bands from 5086 irreducible k-points. The sums over the Fermi surface are at 300 K, without spin–orbit coupling. The plasma frequency is Drude's, unscreened. All electrons are taken to have one mean free path λ, which isn't calculated. Correlations that make electrons heavier are left out."], "caution": "The crystal's structure or ground state is in some doubt; see the notes after the results.", "structure": {"cell": {"a": 3.371, "b": 10.567, "c": 7.289}, "sites": [["Pd", "8f", 0, 0.1356, 0.042], ["Au", "4c", 0, 0.4646, 0.25], ["As", "4c", 0, 0.7449, 0.25]], "relaxed_in": "r²SCAN", "starting_structure": "a calculated one from the Alexandria database"}, "values": {"plasma_frequency_eV": 4.1, "rms_fermi_velocity_1e5_m_per_s": 6.16, "resistivity_times_mean_free_path_1e-16_ohm_m2": 19.2, "lowest_plasma_frequency_eV": 3.59, "highest_plasma_frequency_eV": 4.6, "resistivity_times_mean_free_path_along_best_axis_1e-16_ohm_m2": 17.2, "resistivity_times_mean_free_path_along_worst_axis_1e-16_ohm_m2": 24.0}, "ground_state": {"method": "r²SCAN", "program": "dft", "energy_above_hull_meV_per_atom": 59, "magnetic_order": "none"}, "notes_on_the_results": {"notes": ["The plasma frequency is 4.60 eV along a, 4.03 along b and 3.59 along c, with a root mean square of 4.10. On their own k-mesh, these sums have 0.28 states per eV and atom at the Fermi level.", "The resistivity times λ is 17.2 × 10⁻¹⁶ Ω m² along a, 17.8 along b and 24.0 along c, with a harmonic mean of 19.2.", "The remaining notes are on the crystal's structure and ground state.", "Started from a learned potential's guess instead, DFT relaxes the crystal into another form, with space group Cmcm and 16.81 Å³ per atom, which is 13 meV per atom lower, and which the energy above the hull doesn't count."]}, "run_times": {"this_property": ["r²SCAN single point with band energies (8 atoms, 400 k-points, bands at 120 k-points): 26 s on 4 vCPUs (AMD EPYC).", "r²SCAN single point with band energies, 13 runs (8 atoms, 400 k-points): from 13 s (bands at 285 k-points) to 23 s (bands at 1,017 k-points) on 16 vCPUs (AMD EPYC), summing to 3.9 min.", "BoltzTraP2, band interpolation and Boltzmann transport, 4 runs (8 atoms, 6 bands): from 7 s (120 irreducible k-points) to 18 s (1,820 irreducible k-points) on 4 vCPUs (Intel Xeon), summing to 42 s.", "BoltzTraP2, band interpolation and Boltzmann transport (8 atoms, 6 bands, 5,086 irreducible k-points): 80 s on 32 vCPUs (AMD EPYC).", "Together these used 1.8 vCPU-hours."]}}